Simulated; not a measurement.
{"formula": "Ta4W3", "space_group": "R-3m", "property": "orbital make-up of the electronic states", "method": {"name": "r²SCAN, with Löwdin's projections of the states", "program": "our DFT code", "known_error": "In our tests on 61 crystals, our DFT code and VASP agreed within 0.05 eV on a centre and 1 point on a share nine times in ten, but another choice of orbitals often changes a share by 10 to 60% of itself, and typically moves a centre by 0.1 eV, or by 0.3 for an early metal's d and 0.7 for a metal's p."}, "notes": ["Our DFT code projects the states on free atoms' orbitals, made orthogonal by Löwdin's method, and our own script averages over energy, so counts and shares are approximate.", "A shell's centre is the mean energy of the middle 80% of its filled states, over all its element's atoms, and its marks are the means around their 10% and 90% points. Its count includes its share of the bonds, so a formally empty shell has one too.", "Energies are from the Fermi level, and states are counted down to −17 eV. A shell may have gaps between its marks, so its centre is a mean and needn't be a level. Weight in a distant band can pull a mark far out, and the centre too.", "Densities of states are of both spins, and are converged to about 5%, except beside narrow peaks and in dips. Those at the Fermi level are averaged over about 0.1 eV, so beside a steep edge they take in its tail.", "The rest of the states lies in shells that aren't named, such as most elements' outer s, or in no orbital, as between the atoms. Most metals' empty p shells aren't projected on, so their neighbours' counts and shares take in part of that weight.", "These states are calculated without spin–orbit coupling, which would split Ta 5d and W 5d."], "caution": "The crystal's structure or ground state is in some doubt; see the notes after the results.", "values": {"filled_shells": {"Ta 5d": {"electrons_per_atom": 4.0, "centre_eV": -2.01, "lower_mark_eV": -4.3, "upper_mark_eV": -0.4}, "W 5d": {"electrons_per_atom": 4.9, "centre_eV": -2.2, "lower_mark_eV": -4.2, "upper_mark_eV": -0.6}}, "states_at_the_fermi_level_per_eV_per_atom": 0.83, "mean_states_per_eV_per_atom_in_ranges_from_the_fermi_level": {"−1.5 to 0 eV": 1.23, "−0.3 to 0 eV": 0.98, "0 to 0.3 eV": 0.7, "0 to 1.5 eV": 0.41}, "shares_at_the_fermi_level_percent": {"Ta 5d": 56, "W 5d": 29, "the rest": 15}, "states_at_the_fermi_level_per_eV_per_atom_of_its_element": {"Ta 5d": 0.81, "W 5d": 0.56}}, "structure": {"cell": {"a": 4.57, "c": 19.647}, "sites": [["Ta", "6c", 0, 0, 0.2859], ["Ta", "6c", 0, 0, 0.4298], ["W", "3a", 0, 0, 0], ["W", "6c", 0, 0, 0.1426]], "relaxed_in": "r²SCAN", "starting_structure": "a calculated one from the Alexandria database"}, "ground_state": {"method": "r²SCAN", "program": "our DFT code", "energy_above_hull_meV_per_atom": 35, "magnetic_order": "none"}, "notes_on_the_results": {"notes": ["Within 1.5 eV of the Fermi level the density of states, per eV and atom and averaged over about 0.1 eV, is highest (1.57) at −0.85 eV. It stays above half of that from −2.38 to +0.08 eV, which reaches beyond those 1.5 eV. Within 1.5 eV of the Fermi level it is lowest (0.30) at +1.15 eV.", "The remaining notes are on the crystal's structure and ground state.", "Another structure of this formula, one from Alexandria in space group Cm, lies 20 meV per atom below the crystal."]}, "run_times": {"this_property": ["Our DFT code, r²SCAN single point with density of states (7 atoms, 9×9×9 k-mesh, 17×17×17 k-mesh for the density of states): 22 s on 16 vCPUs (AMD EPYC)."]}}